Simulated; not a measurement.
{"formula": "Sc2FeNiC", "space_group": "P4/mmm", "property": "band gap", "method": {"name": "HSE06, without phonons or spin–orbit coupling", "program": "dft", "known_error": "In our tests HSE06 closed several narrow gaps, of up to 0.3 eV, and an optical one of 0.75 eV. A zero can also be false where the real crystal has a lower symmetry."}, "notes": ["The remaining notes are on the crystal's structure and ground state.", "r²SCAN puts the magnetic metals Cr, Fe and Co too low in energy beside many of their compounds, so one that has been made can seem unstable, most of all where that element is among its competing phases.", "r²SCAN can give a metal moments that are too large, or that the real one lacks, and can choose the wrong order."], "values": {"band_gap_eV": 0.0}, "structure": {"cell": {"a": 4.511, "c": 3.604}, "sites": [["Sc", "2e", 0, 0.5, 0.5], ["Fe", "1a", 0, 0, 0], ["Ni", "1c", 0.5, 0.5, 0], ["C", "1b", 0, 0, 0.5]], "relaxed_in": "r²SCAN", "starting_structure": "a calculated one from the Alexandria database"}, "ground_state": {"method": "r²SCAN", "program": "dft", "energy_above_hull_meV_per_atom": 153, "band_gap_eV": 0.0, "magnetic_order": "antiferromagnetic"}, "run_times": {"this_property": ["HSE06 single point with band energies (10 atoms, 108 k-points, bands at 10 k-points, spin-polarised): 49 s on 16 vCPUs (AMD EPYC).", "HSE06 single point (10 atoms, 108 k-points, spin-polarised): 39 s on 16 vCPUs (Intel Xeon).", "Together these used 23 vCPU-minutes."]}}